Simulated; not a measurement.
{"formula": "Sc3PdGa3", "space_group": "C2/m", "property": "Bader charges", "method": {"name": "r²SCAN, with Bader's analysis of the density", "program": "our DFT code", "known_error": "In our tests on over 100 crystals, our DFT code's and VASP's mean charges of an element differed by 0.01 e in the median, and by about 0.3 e at most, in perchlorates, where our DFT code's match a calculation with all the electrons."}, "notes": ["Sites are numbered by element in the order of the structure's list, and are given only where an element's atoms differ by 0.05 e or more.", "A Bader charge is not an oxidation state: in a salt it's usually smaller, and in an alloy it also counts how the atoms share the space.", "Our own script averages the atoms' charges, and gives any maximum of the density on a bond between two like atoms of a non-metal or metalloid to those atoms.", "Electrons between the atoms, as in an electride, count as an atom's unless the density has a maximum there."], "structure": {"cell": {"a": 10.135, "b": 4.126, "c": 13.443, "beta": 108.92}, "sites": [["Sc", "4i", 0.0281, 0, 0.38], ["Sc", "4i", 0.105, 0, 0.9255], ["Sc", "4i", 0.2305, 0, 0.2287], ["Pd", "4i", 0.2601, 0, 0.6128], ["Ga", "4i", 0.3682, 0, 0.4585], ["Ga", "4i", 0.3872, 0, 0.9245], ["Ga", "4i", 0.4833, 0, 0.7718]], "relaxed_in": "r²SCAN", "starting_structure": "a calculated one from the Alexandria database"}, "values": {"mean_charges_e": {"Sc": 1.55, "Pd": -1.41, "Ga": -1.08}, "charges_of_unlike_sites_e": {"Sc1": 1.58, "Sc2": 1.51, "Sc3": 1.56, "Ga1": -0.37, "Ga2": -1.52, "Ga3": -1.35}, "mean_basin_volumes_Å3": {"Sc": 12.4, "Pd": 23.7, "Ga": 24.1}}, "ground_state": {"method": "r²SCAN", "program": "our DFT code", "energy_above_hull_meV_per_atom": 15, "magnetic_order": "none"}, "run_times": {"this_property": ["Our DFT code, r²SCAN single point with Bader charges (14 atoms, 400 k-points): 31 s on 16 vCPUs (AMD EPYC)."]}}